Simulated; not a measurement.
{"formula": "DySe", "space_group": "Fm-3m", "property": "barrier to an atom's migration", "of": {"atom": "Se", "mechanism": "vacancy", "path": "the easiest"}, "method": {"name": "r²SCAN in a supercell, on paths from nudged elastic bands in the learned potential PET-OMat", "program": "Our DFT code, with UPET 0.3.1 and ASE 3.30 for the paths", "known_error": ""}, "notes": ["The barrier is the least energy, above the lowest form of one isolated vacancy, at which the hops that were found join into an endless path. The energy to make the vacancy, its binding to other defects, and zero-point motion are left out.", "The supercell has 54 atoms and repeats every 12.2 Å, with the crystal's lattice held. The vacancy is neutral, since the crystal is a metal.", "Each energy has its own size correction, for the strain between the defect and its periodic copies, which the potential finds in a cell of 324 atoms.", "Fixed settings of the search for hops, unless a run says otherwise: BFGS relaxes the defect's forms to 0.015 eV/Å or for 150 steps, whichever comes first. Each hop is first relaxed halfway along, in up to 5 of the roomiest ways past the atoms in between. Only hops that may bear on a barrier, and a few more, get a band, by one of those ways. Another way gets one only if its middle lies below that band's top, so a lower way can be missed. A band starts with 5 to 9 images between its ends, and has springs of 1 eV/Å² and the improved tangent. FIRE moves it to 0.3 eV/Å or for 25 steps, and then, with its top image climbing and looser limits for the others, to 0.04 eV/Å or for 80 steps. A band that passes a resting place is split there. A top image that hasn't settled is then moved on its own, by BFGS. A hop is given up if its ends relax to other places, if over 0.12 eV/Å is left on its top image, or if an atom jumps over 2.2 Å between images. In a larger cell BFGS relaxes each form and saddle to 0.01 eV/Å or for 110 steps, with a saddle kept from moving along its unstable mode, or along its band if none is found. It counts as lost there if its fastest atom's distance to one of its 4 nearest neighbours changes by over 0.3 Å. Any band still running 120 minutes into the search is stopped, and so is any relaxation at 180 minutes.", "Fixed settings of the denser bands in PET-OMat: up to 12 hops that still have no saddle, and may decide the easiest path or the barrier that was asked for, get such bands from two starts, and keep the lower. Those have 7 to 35 images between their ends, whatever number the run has set, and springs of 5 eV/Å². FIRE moves them whole for up to 250 steps, and only then do their top images climb, by BFGS. They are given up 220 minutes into the search, and in this potential the search's other two limits on time are 180 minutes longer than usual.", "Fixed settings of DFT's correction of a hop: it takes up to 10 quasi-Newton steps, which start from the potential's force constants and move no atom over 0.2 Å. They end once the next is predicted to change the energy by under 0.02 eV, or 0.06 after the last that is allowed, and that change is added. A saddle whose first forces reach 0.15 eV/Å (rms) is also tested by a step off it, if any step is left.", "The remaining notes are on the crystal's structure and ground state.", "Dy is calculated as trivalent, with its 4f electrons held in the core, so their moment and levels are left out. Its PAW file is pslibrary's, regenerated with an added f projector that was set by agreement with VASP."], "caution": "Some of these results are doubtful; see the notes after them.", "structure": {"cell": {"a": 5.732}, "sites": [["Dy", "4a", 0, 0, 0], ["Se", "4b", 0.5, 0.5, 0.5]], "relaxed_in": "r²SCAN", "starting_structure": "a calculated one from the Materials Project"}, "values": {"barrier_eV": 1.65, "path_crosses_the_crystal": "in all three directions", "hops_calculated_in_DFT": [{"between": "two Se sites", "length_Å": 4.05, "direction": "along ⟨110⟩", "saddle_above_the_lowest_form_eV": 1.65}], "neighbours_of_the_moving_atom": {"at_the_limiting_saddle": "6 Dy at 2.61 to 2.92 Å and 4 Se at 3.56 Å", "nearest_other_atom_there": "Dy at 4.46 Å", "nearest_Dy_there_had_they_not_moved": "2.03 to 3.53 Å", "nearest_Dy_when_it_is_on_its_lattice_site": "6 at 2.87 Å"}, "size_correction_in_the_barrier_eV": -0.01, "by_the_learned_potential_alone": {"barrier_eV": 1.69, "energies_along_the_limiting_hop_without_size_correction_eV": [0.0, 0.37, 1.22, 1.67, 1.7, 1.7, 1.23, 0.35, 0.0], "limiting_hop_bows_by_Å": 0.0}}, "ground_state": {"method": "r²SCAN", "program": "our DFT code", "energy_above_hull_meV_per_atom": 0, "magnetic_order_without_4f_moments": "none"}, "notes_on_the_results": {"notes": ["The potential's own figures, the neighbours at the saddle and the size corrections come from structures that the learned potential PET-OMat relaxed and DFT didn't. The potential was trained on PBE.", "For the vacancy and the saddle, DFT's energy is that of a structure which the potential relaxed and DFT didn't, since DFT's forces on it were already small.", "On the potential's vacancy and saddle, r²SCAN found forces of 0.04 eV/Å (rms), for which the change from relaxing, under 0.02 eV, was only estimated.", "In the supercell the potential has 1.70 eV for the saddle that limits its own easiest path, and on the same structures, with no atom moved, a second potential, MACE-MPA-0, has 1.96 eV.", "The search follows a limited number of forms and hops, and can miss a lower path. Of 2 candidate hops, 1 was followed to a saddle. The search dropped 1 of the 2 beforehand, for lying over about 5 eV halfway or for sliding to another resting place."]}, "run_times": {"this_property": ["The learned potential PET-OMat, relaxations and nudged elastic bands for a vacancy's hops, then single points of the smaller cell in MACE-MPA-0 (53 atoms, at least 1 path, minima and saddles relaxed again with 323 atoms): 1.7 min on 16 vCPUs (AMD EPYC).", "The learned potential PET-OMat, finite-difference Hessian to precondition DFT's steps, 2 runs (53 atoms): 42 to 43 s each on 4 vCPUs (AMD EPYC).", "Our DFT code, r²SCAN single point, 2 runs (53 atoms, 4×4×4 k-mesh): 29 to 95 s each on 16 vCPUs (AMD EPYC).", "Together these used 66 vCPU-minutes."]}}